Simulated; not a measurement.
{"formula": "LaSBr", "space_group": "P2_1/c", "property": "effective masses", "method": {"name": "r²SCAN+rVV10 without spin–orbit coupling or phonons, as the bare bands' conductivity masses, averaged over each edge's carriers at 300 K", "program": "The DFT code and BoltzTraP2 26.3.1", "known_error": "In our tests against HSE06 with spin–orbit coupling, r²SCAN's mean masses were 8% off for the electrons of 12 semiconductors and 13% off for the holes of nine, which were mostly too light."}, "notes": ["A carrier's mass is the harmonic mean over directions.", "The distance to the next band is the least at one k-point, among the states within 0.1 eV of the edge.", "Values are capped at 50 mₑ. A heavier mass is only rough, and the interpolation's noise can make it far too light.", "Coordinates of k are in the reciprocal axes of the conventional cell.", "The remaining notes are on the crystal's structure and ground state.", "The gap in r²SCAN+rVV10 is typically 20 to 30% too narrow, by our tests."], "structure": {"cell": {"a": 7.112, "b": 7.191, "c": 6.985, "beta": 98.98}, "sites": [["La", "4e", 0.185, 0.0334, 0.2876], ["S", "4e", 0.0498, 0.7418, 0.5074], ["Br", "4e", 0.4099, 0.1067, 0.7215]], "relaxed_in": "r²SCAN+rVV10", "starting_structure": "a calculated one from the Open Quantum Materials Database"}, "values": {"electron_mass_mₑ": 1.3, "electron_masses_by_direction_mₑ": {"along c": 0.6, "along b": 1.6, "normal to the bc plane": "over 50"}, "electron_density_of_states_mass_mₑ": 2.5, "effective_density_of_conduction_states_at_300_K_per_cm3": 9.9e+19, "conduction_bottom_at": "Γ", "distance_to_the_next_conduction_band_eV": 0.18, "hole_mass_mₑ": 1.3, "hole_masses_by_direction_mₑ": {"along c": 0.46, "along b": 5.3, "normal to the bc plane": 26}, "hole_density_of_states_mass_mₑ": 5.4, "effective_density_of_valence_states_at_300_K_per_cm3": 3.1e+20, "valence_top_at": "near k = (0.5, 0.27, 0)", "distance_to_the_next_valence_band_eV": 0.0}, "ground_state": {"method": "r²SCAN+rVV10", "program": "dft", "energy_above_hull_meV_per_atom": 0, "magnetic_order": "none"}, "notes_on_the_results": {"notes": ["Electrons, whose edge lies at Γ: 0.60 mₑ along c, 1.65 along b and 57 normal to the bc plane, with a harmonic mean of 1.30. Their density-of-states mass, with all bands and valleys, is 2.50 mₑ. At the edge's own wavevector, the next band lies 0.48 eV higher. Among the states within 0.1 eV of the edge, that vertical distance falls to about 0.18 eV."]}, "run_times": {"this_property": ["r²SCAN+rVV10 single point with band energies, 6 runs (12 atoms, 36 k-points): from 7 s (bands at 52 k-points) to 25 s (bands at 320 k-points) on 16 vCPUs, summing to 97 s.", "r²SCAN+rVV10 single point with band energies (12 atoms, 36 k-points, bands at 1 k-point): 10 s on 4 vCPUs (Intel Xeon).", "BoltzTraP2, band interpolation and Boltzmann transport (12 atoms, 5 bands, 772 irreducible k-points): 33 s on 4 vCPUs (AMD EPYC).", "Together these used 29 vCPU-minutes."]}}